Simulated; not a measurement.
{"formula": "Y4NiS3", "space_group": "P2/c", "property": "Bader charges", "method": {"name": "r²SCAN, with Bader's analysis of the density", "program": "our DFT code", "known_error": "In our tests on over 100 crystals, our DFT code's and VASP's mean charges of an element differed by 0.01 e in the median, and by about 0.3 e at most, in perchlorates, where our DFT code's match a calculation with all the electrons."}, "notes": ["Sites are numbered by element in the order of the structure's list, and are given only where an element's atoms differ by 0.05 e or more.", "A Bader charge is not an oxidation state: in a salt it's usually smaller, and in an alloy it also counts how the atoms share the space.", "Our own script averages the atoms' charges, and gives any maximum of the density on a bond between two like atoms of a non-metal or metalloid to those atoms.", "Electrons between the atoms, as in an electride, count as an atom's unless the density has a maximum there."], "structure": {"cell": {"a": 6.919, "b": 7.881, "c": 6.707, "beta": 109.27}, "sites": [["Y", "4g", 0.2408, 0.1381, 0.4917], ["Y", "4g", 0.2419, 0.3784, 0.0035], ["Ni", "2e", 0, 0.3806, 0.25], ["S", "2e", 0, 0.8808, 0.25], ["S", "2f", 0.5, 0.1148, 0.25], ["S", "2f", 0.5, 0.6283, 0.25]], "relaxed_in": "r²SCAN", "starting_structure": "a calculated one from the Alexandria database"}, "values": {"mean_charges_e": {"Y": 1.72, "Ni": -2.1, "S": -1.6}, "charges_of_unlike_sites_e": {"Y1": 1.76, "Y2": 1.68}, "mean_basin_volumes_Å3": {"Y": 15.6, "Ni": 28.3, "S": 27.4}}, "ground_state": {"method": "r²SCAN", "program": "our DFT code", "energy_above_hull_meV_per_atom": 29, "magnetic_order": "none"}, "run_times": {"this_property": ["Our DFT code, r²SCAN single point with Bader charges (16 atoms, 280 k-points): 23 s on 16 vCPUs (AMD EPYC)."]}}